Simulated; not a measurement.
{"formula": "C15H10N2OS", "space_group": "P-1", "property": "electric field gradients and quadrupole couplings", "method": {"name": "r²SCAN+rVV10", "program": "dft", "known_error": "In our tests on 74 crystals, 83 quadrupole couplings of various elements lay typically 10% from the measured ones, and within 25% four times in five, though small ones can be far off."}, "notes": ["The gradients are for atoms at rest. Vzz is the tensor's principal value of largest size. A coupling is the size of eQVzz/h, for the isotope's tabulated quadrupole moment Q (Stone, IAEA, INDC(NDS)-0833, 2021). A site's number counts its element's sites in the structure's order.", "Our tests had no ²H, and no ¹⁴N in a molecule. Where water or a CH₃, NH₃ or NH₄ group turns, a measured coupling is an average, and can be far smaller.", "The remaining notes are on the crystal's structure and ground state.", "In a crystal of molecules, the gap in r²SCAN+rVV10 was typically 35 to 45% narrower than by G₀W₀ in our tests."], "values": {"sites": {"C1": {"Vzz_1e21_V_per_m2": 3.04, "asymmetry": 0.13}, "C2": {"Vzz_1e21_V_per_m2": 2.74, "asymmetry": 0.27}, "C3": {"Vzz_1e21_V_per_m2": 3.2, "asymmetry": 0.06}, "C4": {"Vzz_1e21_V_per_m2": 0.83, "asymmetry": 0.71}, "C5": {"Vzz_1e21_V_per_m2": -2.11, "asymmetry": 0.56}, "C6": {"Vzz_1e21_V_per_m2": 3.13, "asymmetry": 0.07}, "C7": {"Vzz_1e21_V_per_m2": 1.47, "asymmetry": 0.22}, "C8": {"Vzz_1e21_V_per_m2": -2.35, "asymmetry": 0.26}, "C9": {"Vzz_1e21_V_per_m2": 2.56, "asymmetry": 0.47}, "C10": {"Vzz_1e21_V_per_m2": -3.19, "asymmetry": 0.03}, "C11": {"Vzz_1e21_V_per_m2": 2.91, "asymmetry": 0.11}, "C12": {"Vzz_1e21_V_per_m2": -3.32, "asymmetry": 0.06}, "C13": {"Vzz_1e21_V_per_m2": 4.52, "asymmetry": 0.26}, "C14": {"Vzz_1e21_V_per_m2": 2.64, "asymmetry": 0.37}, "C15": {"Vzz_1e21_V_per_m2": 2.35, "asymmetry": 0.28}, "H1": {"Vzz_1e21_V_per_m2": 2.86, "asymmetry": 0.06, "isotope": "2H", "quadrupole_coupling_size_MHz": 0.197, "highest_NQR_line_MHz": 0.151}, "H2": {"Vzz_1e21_V_per_m2": 2.9, "asymmetry": 0.06, "isotope": "2H", "quadrupole_coupling_size_MHz": 0.2, "highest_NQR_line_MHz": 0.153}, "H3": {"Vzz_1e21_V_per_m2": 2.94, "asymmetry": 0.09, "isotope": "2H", "quadrupole_coupling_size_MHz": 0.203, "highest_NQR_line_MHz": 0.157}, "H4": {"Vzz_1e21_V_per_m2": 2.9, "asymmetry": 0.06, "isotope": "2H", "quadrupole_coupling_size_MHz": 0.201, "highest_NQR_line_MHz": 0.153}, "H5": {"Vzz_1e21_V_per_m2": 2.82, "asymmetry": 0.05, "isotope": "2H", "quadrupole_coupling_size_MHz": 0.195, "highest_NQR_line_MHz": 0.149}, "H6": {"Vzz_1e21_V_per_m2": 2.58, "asymmetry": 0.07, "isotope": "2H", "quadrupole_coupling_size_MHz": 0.178, "highest_NQR_line_MHz": 0.137}, "H7": {"Vzz_1e21_V_per_m2": 2.88, "asymmetry": 0.06, "isotope": "2H", "quadrupole_coupling_size_MHz": 0.199, "highest_NQR_line_MHz": 0.152}, "H8": {"Vzz_1e21_V_per_m2": 2.89, "asymmetry": 0.07, "isotope": "2H", "quadrupole_coupling_size_MHz": 0.199, "highest_NQR_line_MHz": 0.153}, "H9": {"Vzz_1e21_V_per_m2": 2.86, "asymmetry": 0.05, "isotope": "2H", "quadrupole_coupling_size_MHz": 0.198, "highest_NQR_line_MHz": 0.151}, "H10": {"Vzz_1e21_V_per_m2": 2.68, "asymmetry": 0.08, "isotope": "2H", "quadrupole_coupling_size_MHz": 0.186, "highest_NQR_line_MHz": 0.143}, "O": {"Vzz_1e21_V_per_m2": 17.2, "asymmetry": 0.66, "isotope": "17O", "quadrupole_coupling_size_MHz": 10.6, "highest_NQR_line_MHz": 2.98}, "N1": {"Vzz_1e21_V_per_m2": -8.31, "asymmetry": 0.09, "Vzz_axis": "at 57° to its shortest bond (to C)", "isotope": "14N", "quadrupole_coupling_size_MHz": 4.11, "highest_NQR_line_MHz": 3.17}, "N2": {"Vzz_1e21_V_per_m2": -8.53, "asymmetry": 0.17, "Vzz_axis": "towards a neighbouring C", "isotope": "14N", "quadrupole_coupling_size_MHz": 4.22, "highest_NQR_line_MHz": 3.34}, "S": {"Vzz_1e21_V_per_m2": 16.5, "asymmetry": 0.64, "isotope": "33S", "quadrupole_coupling_size_MHz": 27.8, "highest_NQR_line_MHz": 14.8}}}, "structure": {"cell": {"a": 6.918, "b": 8.07, "c": 11.406, "alpha": 87.11, "beta": 77.39, "gamma": 72.16}, "sites": [["C", "2i", 0.0279, 0.2391, 0.4673], ["C", "2i", 0.0494, 0.5453, 0.6831], ["C", "2i", 0.0886, 0.3544, 0.3838], ["C", "2i", 0.1236, 0.0888, 0.8055], ["C", "2i", 0.1122, 0.7732, 0.0408], ["C", "2i", 0.1709, 0.7766, 0.5168], ["C", "2i", 0.1983, 0.6668, 0.9375], ["C", "2i", 0.235, 0.8495, 0.0914], ["C", "2i", 0.2497, 0.5588, 0.6671], ["C", "2i", 0.3194, 0.0381, 0.725], ["C", "2i", 0.3094, 0.6755, 0.5833], ["C", "2i", 0.4063, 0.6401, 0.8857], ["C", "2i", 0.4005, 0.4453, 0.7367], ["C", "2i", 0.4444, 0.8213, 0.0384], ["C", "2i", 0.4728, 0.2814, 0.0641], ["H", "2i", 0.0004, 0.4556, 0.7485], ["H", "2i", 0.137, 0.1602, 0.5183], ["H", "2i", 0.1005, 0.6099, 0.9016], ["H", "2i", 0.2436, 0.3663, 0.3692], ["H", "2i", 0.2193, 0.8679, 0.453], ["H", "2i", 0.3219, 0.3775, 0.8077], ["H", "2i", 0.3105, 0.3064, 0.1077], ["H", "2i", 0.4641, 0.6884, 0.5703], ["H", "2i", 0.4579, 0.1236, 0.9241], ["H", "2i", 0.4759, 0.6518, 0.3225], ["O", "2i", 0.4891, 0.462, 0.2124], ["N", "2i", 0.0903, 0.1893, 0.8991], ["N", "2i", 0.4805, 0.0036, 0.6599], ["S", "2i", 0.0868, 0.9704, 0.218]], "relaxed_in": "r²SCAN+rVV10", "starting_structure": "a measured one from the Crystallography Open Database"}, "ground_state": {"method": "r²SCAN+rVV10", "program": "dft", "energy_above_hull_meV_per_atom": 271, "magnetic_order": "none"}, "notes_on_the_results": {"notes": ["By Löwdin's projections, N1's p orbital along the axis of Vzz holds 1.57 electrons, and the two across it 1.15 each on average; N2's p orbital along the axis of Vzz holds 1.49 electrons, and the two across it 1.08 each on average. These counts move charge from anions to cations, so they compare only between sites with like neighbours, and to about 0.03 electron. In our tests such counts followed large changes of a gradient, but not always those of about 10%.", "The remaining notes are on the crystal's structure and ground state.", "Its volume ends 7% smaller than in the measured structure from which it began. The calculation leaves out thermal and zero-point expansion."]}, "run_times": {"this_property": ["r²SCAN+rVV10 single point with electric field gradients (58 atoms, 80 k-points): 49 s on 16 vCPUs (Intel Xeon).", "r²SCAN+rVV10 single point (58 atoms, 80 k-points): 53 s on 16 vCPUs (Intel Xeon).", "Together these used 27 vCPU-minutes."]}}